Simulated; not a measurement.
{"formula": "Ti2MnCoPt2Ga2", "space_group": "P-4m2", "property": "orbital make-up of the electronic states", "method": {"name": "r²SCAN, with Löwdin's projections of the states", "program": "our DFT code", "known_error": "In our tests on 61 crystals, our DFT code and VASP agreed within 0.05 eV on a centre and 1 point on a share nine times in ten, but another choice of orbitals often changes a share by 10 to 60% of itself, and typically moves a centre by 0.1 eV, or by 0.3 for an early metal's d and 0.7 for a metal's p."}, "notes": ["Our DFT code projects the states on free atoms' orbitals, made orthogonal by Löwdin's method, and our own script averages over energy, so counts and shares are approximate.", "A shell's centre is the mean energy of the middle 80% of its filled states, over all its element's atoms, and its marks are the means around their 10% and 90% points. Its count includes its share of the bonds, so a formally empty shell has one too.", "Energies are from the Fermi level, and states are counted down to −12 eV, or −17 for Ti 3d, Ga 4s and Ga 4p. A shell may have gaps between its marks, so its centre is a mean and needn't be a level. Weight in a distant band can pull a mark far out, and the centre too.", "Densities of states are of both spins, and are converged to about 5%, except beside narrow peaks and in dips. Those at the Fermi level are averaged over about 0.1 eV, so beside a steep edge they take in its tail.", "The rest of the states lies in shells that aren't named, such as most elements' outer s, or in no orbital, as between the atoms. Most metals' empty p shells aren't projected on, so their neighbours' counts and shares take in part of that weight.", "These states are calculated without spin–orbit coupling, which would split Pt 5d.", "The remaining notes are on the crystal's structure and ground state.", "r²SCAN puts the magnetic metals Cr, Fe and Co too low in energy beside many of their compounds, so one that has been made can seem unstable, most of all where that element is among its competing phases.", "r²SCAN can give a metal moments that are too large, or that the real one lacks, and can choose the wrong order."], "caution": "The crystal's structure or ground state is in some doubt; see the notes after the results.", "structure": {"cell": {"a": 4.298, "c": 6.208}, "sites": [["Ti", "2g", 0, 0.5, 0.255], ["Mn", "1a", 0, 0, 0], ["Co", "1c", 0.5, 0.5, 0.5], ["Pt", "1b", 0.5, 0.5, 0], ["Pt", "1d", 0, 0, 0.5], ["Ga", "2g", 0, 0.5, 0.7462]], "relaxed_in": "r²SCAN", "starting_structure": "a calculated one from the Open Quantum Materials Database"}, "values": {"filled_shells": {"Ti 3d": {"electrons_per_atom": 2.9, "centre_eV": -2.63, "lower_mark_eV": -5.9, "upper_mark_eV": -0.4}, "Mn 3d": {"electrons_per_atom": 5.7, "centre_eV": -2.61, "lower_mark_eV": -4.6, "upper_mark_eV": -0.6}, "Co 3d": {"electrons_per_atom": 7.8, "centre_eV": -2.69, "lower_mark_eV": -4.6, "upper_mark_eV": -1.5}, "Pt 5d": {"electrons_per_atom": 8.9, "centre_eV": -4.69, "lower_mark_eV": -6.0, "upper_mark_eV": -2.8}, "Ga 4s": {"electrons_per_atom": 1.2, "centre_eV": -7.95, "lower_mark_eV": -9.8, "upper_mark_eV": -2.8}, "Ga 4p": {"electrons_per_atom": 2.8, "centre_eV": -4.09, "lower_mark_eV": -6.8, "upper_mark_eV": -1.2}}, "states_at_the_fermi_level_per_eV_per_atom": 0.67, "mean_states_per_eV_per_atom_in_ranges_from_the_fermi_level": {"−1.5 to 0 eV": 0.46, "−0.3 to 0 eV": 0.57, "0 to 0.3 eV": 0.74, "0 to 1.5 eV": 0.89}, "shares_at_the_fermi_level_percent": {"Ti 3d": 38, "Mn 3d": 28, "Pt 5d": 13, "Ga 4p": 7, "Co 3d": 3, "Ga 4s": 1, "the rest": 9}, "states_at_the_fermi_level_per_eV_per_atom_of_its_element": {"Ti 3d": 1.03, "Mn 3d": 1.52, "Co 3d": 0.16, "Pt 5d": 0.34, "Ga 4s": 0.028, "Ga 4p": 0.2}}, "ground_state": {"method": "r²SCAN", "program": "our DFT code", "energy_above_hull_meV_per_atom": 94, "magnetic_order": "ferrimagnetic", "kind_of_order_is_decided_in_this_method": false}, "notes_on_the_results": {"notes": ["Within 1.5 eV of the Fermi level the density of states, per eV and atom and averaged over about 0.1 eV, is highest (1.46) at +1.15 eV. Within 1.5 eV of the Fermi level it is lowest (0.21) at −0.60 eV.", "The remaining notes are on the crystal's structure and ground state.", "The magnetic order is undecided, since the lowest states are too close to rank with confidence."]}, "run_times": {"this_property": ["Our DFT code, r²SCAN single point with density of states (8 atoms, 384 k-points, 2,475-point k-mesh for the density of states, spin-polarised): 50 s on 16 vCPUs (AMD EPYC)."]}}